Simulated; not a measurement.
{"formula": "Y3Rh7P2", "space_group": "Cmmm", "property": "relaxed structure and formation energy", "method": {"name": "r²SCAN", "program": "dft", "known_error": "On alloys and other crystals with few anions or none in our tests, it missed measured formation enthalpies by 0.05 eV per atom and volumes by 1.5% on average. Its competing phases and elements may have used any of our builds. Put on one zero, their energies agreed within 0.13 meV per atom in nine of ten, but about one magnetic run in fifty ended in another state."}, "notes": ["A learned potential took the relaxation's first steps, and DFT finished it. No distortion of lower symmetry was looked for, except any that an order of spins or orbitals brings, so the crystal may be unstable against one.", "The hull is built from a list of measured and predicted phases of these elements, in the same method. Most of those were relaxed by a learned potential and then loosely by DFT, which in a few left the potential's cell as it was.", "In our tests the cohesive energies of 22 transition metals missed by 0.4 eV per atom on average, and a compound carries its elements' errors in proportion.", "The states at the Fermi level are averaged over about 0.1 eV.", "A label such as Y1 counts that element's sites, in the structure's order.", "The formation energy is relative to hcp Y (ferromagnetic in r²SCAN, unlike the real metal; the moments lower that metal by about 40 meV per Y atom), fcc Rh and black P (measured enthalpies usually start from red P or else from white P, which lies higher).", "Our list of phases has no other structure of this formula, so none was compared."], "values": {"formation_energy_eV_per_atom": -1.035, "energy_above_hull_meV_per_atom": 0, "cohesive_energy_eV_per_atom": 5.8, "band_gap_eV": 0.0, "states_at_fermi_level_per_eV_per_atom": 0.53, "unenhanced_sommerfeld_coefficient_mJ_per_K2_per_mol_of_atoms": 1.24, "density_g_per_cm3": 8.64, "volume_Å3_per_atom": 16.81, "magnetic_order": "none", "dimensions_of_bonding": 3, "is_polar": false, "nearest_neighbours_Å": {"Rh–P": 2.25, "Y–Rh": 2.84}, "neighbours": {"Y1": "12 Rh (4 at 2.84, 4 at 2.92 and 4 at 2.93 Å) [cuboctahedron]", "Y2": "10 Rh (4 at 3.02, 4 at 3.09 and 2 at 3.22 Å) and 4 P at 3.10 Å", "Rh1": "4 Y at 2.84 Å and 8 Rh (4 at 2.92 and 4 at 2.93 Å)", "Rh2 and Rh3": "2 P at 2.29 to 2.30 Å (122° apart), 6 Rh at 2.84 to 2.93 Å and 4 Y at 2.92 to 3.09 Å", "Rh4": "1 P at 2.25 Å, 2 Rh at 2.52 Å and 6 Y (4 at 3.02 and 2 at 3.22 Å)", "P": "5 Rh (1 at 2.25, 2 at 2.29 and 2 at 2.30 Å) and 4 Y at 3.10 Å"}, "lowest_mixture_of_other_formulas": [{"formula": "YRh2P", "space_group": "Cmcm", "share_of_atoms": 0.5, "formation_energy_eV_per_atom": -1.176, "structure_is_by_analogy": true}, {"formula": "Y2Rh6P", "space_group": "Fm-3m", "share_of_atoms": 0.375, "formation_energy_eV_per_atom": -0.886, "structure_is_from": "Alexandria"}, {"formula": "YRh2", "space_group": "Fd-3m", "share_of_atoms": 0.125, "formation_energy_eV_per_atom": -0.774, "structure_is_from": "the Materials Project"}], "energy_above_that_mixture_meV_per_atom": -18}, "structure": {"cell": {"a": 4.036, "b": 24.931, "c": 4.009}, "sites": [["Y", "2a", 0, 0, 0], ["Y", "4i", 0, 0.1791, 0], ["Rh", "2c", 0.5, 0, 0.5], ["Rh", "4i", 0, 0.4149, 0], ["Rh", "4j", 0, 0.085, 0.5], ["Rh", "4j", 0, 0.2801, 0.5], ["P", "4j", 0, 0.3704, 0.5]], "relaxed_in": "r²SCAN", "before_relaxation": {"source": "a guess, made by putting other elements into another crystal's structure, and relaxing or resizing it with learned potentials", "space_group": "Cmmm", "cell": {"a": 4.036, "b": 25.233, "c": 3.982}, "sites": [["Y", "2a", 0, 0, 0], ["Y", "4i", 0, 0.1785, 0], ["Rh", "2c", 0.5, 0, 0.5], ["Rh", "4i", 0, 0.4157, 0], ["Rh", "4j", 0, 0.0847, 0.5], ["Rh", "4j", 0, 0.2804, 0.5], ["P", "4j", 0, 0.37, 0.5]]}}, "notes_on_the_results": {"notes": ["Through its 4 P, Y2 shares edges with 4 Y, and corners with 4 Y (Y–P–Y 133°). That count leaves out Rh.", "The relaxed crystal is itself among the listed phases, one built by analogy with a form of Ce₃Rh₇P₂.", "No lower state came from starting with parallel or opposed spins."]}, "run_times": {"relaxation_and_ground_state": ["The learned potential PET-MAD, first guess at the structure, which DFT may not use (12 atoms): 13 s on 4 vCPUs (AMD EPYC).", "r²SCAN single point, 8 runs (12 atoms): from 13 s (144 k-points, light settings) to 27 s (144 k-points, spin-polarised, light settings) on 4 vCPUs (AMD EPYC), summing to 2.4 min.", "r²SCAN single point, 5 runs: from 10 s (12 atoms, 528 k-points) to 26 s (24 atoms, 135 k-points, spin-polarised, light settings) on 16 vCPUs (AMD EPYC), summing to 99 s.", "r²SCAN relaxation (12 atoms, 196 k-points, 5 steps): 12 s on 16 vCPUs (AMD EPYC).", "r²SCAN single point with band energies (12 atoms, 240 k-points, bands at 204 k-points): 16 s on 16 vCPUs (AMD EPYC).", "Together these used 44 vCPU-minutes."]}}